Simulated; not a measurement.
{"property": "core-level binding energies and their shifts (XPS)", "surface": "bare monoclinic ZrO₂(-111)", "species": "MeOH (methanol), adsorbed whole. Its O is bonded to 1 Zr of the surface. It donates 1 hydrogen bond.", "structure_from": "r²SCAN+rVV10 in our DFT code relaxed it, after a search with a learned potential. It's the lowest structure found in which the adsorbate stays whole, and its reactions, which may lead lower, weren't searched for. In that functional it lies at -1.44 eV from the clean slab and the free adsorbate.", "series": ["Core levels after adsorption of water and the alcohols, ROH, on bare monoclinic ZrO₂(-111), changing the group R", "Core levels after adsorption of MeOH on bare oxides, changing the oxide", "Core levels after adsorption of MeOH on monoclinic ZrO₂(-111), changing how the surface is ended"], "slab": "The slab was cut from the bulk crystal, with 3 trilayers, of which the lowest is held. Its back is bare and relaxed. Here its cell has 73 O, 36 Zr, C and 4 H in all, on 1.33 nm², which makes 0.75 of the added species per nm².", "definition": "A binding energy is the energy that takes one electron out of that atom's core shell, with the other electrons relaxed and the nuclei held, as in the main line of an X-ray photoelectron spectrum (XPS). It counts from the clean face's vacuum level, with the substrate's own lines held where they are on the clean face, as spectra are aligned in practice. A measured spectrum counts from the sample's Fermi level, and so lies several eV lower, so it's the distances between the lines here, the substrate's included, that compare with one. A shift is this line less the other, so that a positive one is a higher binding energy. Its initial-state part is the change in the depth of the shell's Kohn–Sham level without a hole, and its final-state part is the rest, which is negative where the hole is better screened. Satellites, multiplets and vibrations are left out.", "method": "Plane-wave PAW DFT in VASP 6.6.1, in r²SCAN, HSE06 and PBEsol, all on that one structure, with a cutoff of 450 eV, real-space projectors, Gaussian smearing of 0.05 eV, the Γ point, and the Coulomb kernel cut off across the vacuum. The PAW files are O, Zr_sv, C and H. Each energy is the difference of two self-consistent total energies, with and without the hole (ΔSCF). The hole is spherical and has no spin, and the rest of the core is frozen. The runs have no spin. The electron leaves the slab. Our own classical correction turns the thin slab, with a hole in every cell, into a thick solid with one hole. It treats the hole as a charge in a layered dielectric (after Komsa and Pasquarello, Phys. Rev. Lett. 110, 095505, 2013), whose permittivity is the slab's own answer to a field in r²SCAN. With a hole the bands' fillings are held, with few or no empty bands, so VASP's warnings of too few bands and of their order are expected. The energy is minimised until a step gains under 3 meV, or for at most 16 steps (twice, if those still gain over 30), in PBEsol from the ground state's orbitals, and then in each other functional from the last one's. That aims at the state which grows out of the ground state, though where the hole pulls an empty level down, electrons can drift into it. Charges are Bader's, from critic2, and count the hole's own. They're only a rough guide to a shift, since a hole makes its atom's basin swell, and the border between two atoms of one element moves easily. So a species' gain of Bader electrons overstates what the hole draws from the slab, most of all where its atom is bonded to the surface. A bond here is a distance within about 0.4 Å of the sum of two covalent radii.", "scale": "The calculation gives only differences, so each functional is made to match one measured line of each element, which no shift depends on: O 1s at 539.9 eV in H2O gas (as given by Ozaki et al., 2016); C 1s at 290.84 eV in CH4 gas (as given by Wang and Chong, 2025); Zr 3d5/2 at 178.8 eV from the Fermi level in zirconium (as given by the X-Ray Data Booklet), with HSE06 made to match r²SCAN on ZrCl4 gas instead. ", "known_errors": "Our lab check was on OH, water and small molecules on oxides, half of them on TiO₂. r²SCAN missed 14 measured shifts between two lines of one element in one sample by 0.30 eV on average, or 11% of their mean size (HSE06 by 0.31 eV and PBEsol by 0.29 eV), and by 1.1 at most, and had the right sign in 14 of the 14 of 0.2 eV or more. It missed 4 distances between lines of unlike elements by 0.34 eV on average, or 0.16% (HSE06 by 0.26 eV and PBEsol by 0.53 eV), and by 0.5 at most. That met our own marks. It had no case like this one, with such a species on this sort of substrate, so these values' errors may be larger. A transition metal's own line in a compound is less sure: r²SCAN missed 6 measured shifts of Ti, Cr, Fe and Co between gases by 0.45 eV on average, or 18% (HSE06 by 0.30 eV). The scale of Zr is set in a metallic crystal, and carries over to other materials less well. On such scales r²SCAN's binding energies of gases were off from measurements by -0.1 to +0.1 eV for Sn, -1.2 to -0.3 eV for Ti, -1.1 to -0.3 eV for Cr, +0.3 to +0.4 eV for Fe and +0.2 to +0.9 eV for Co (at most 0.3%), and no other element was tested. A distance between such a line and another element's has that error too, and shifts between like compounds should be surer. On the molecules by which we chose the PAW files, r²SCAN's shifts differed on average from those of all-electron PySCF, whose whole core relaxes, by 0.03 eV for O (2%; 8 molecules; 0.05 eV in the final-state part alone), 0.05 eV for C (1%; 10 molecules; 0.03 eV in the final-state part alone) and 0.05 eV for Zr (2%; 4 molecules; 0.05 eV in the final-state part alone). In tests on a few insulators and semiconductors, a line moved by 0.03 eV on average and 0.16 at most with the holes twice as far apart, at the same coverage (21 holes, in PBEsol); by 0.03 eV on average and 0.10 at most with a thicker slab (9 holes, in PBEsol); by 0.01 eV on average and 0.08 at most with a finer k-mesh (15 holes, in PBEsol); by 0.03 eV on average and 0.13 at most with a cutoff of 600 eV and exact projectors (9 holes, in r²SCAN). Between our thin slabs of one compound, the distance of the substrate's own lines from each other varies by up to about 0.4 eV (0.7 in SrTiO₃). No shift of a surface species from a free molecule was checked against measurements, and such a one also has the error of the face's vacuum level. The lines are for this coverage, and include the field of the species in the other cells. In three PBEsol tests outside metals, a quarter of the coverage moved a line by 0.14 to 0.37 eV, or 14 to 27% of the species' change to the vacuum level. A line also depends on its structure: bonds 0.02 Å shorter moved one molecule's Hf 4f by 0.22 eV.", "substrate": {"about": "Its own lines are of a hole on one atom near the clean slab's middle, which is only 4 Å under its outermost atoms, moved by their initial-state shifts to the mean of that element's atoms there.", "binding_energy_eV": {"Zr 3d5/2": {"r²SCAN": 186.73, "HSE06": 186.76, "PBEsol": 186.43}, "O 1s": {"r²SCAN": 535.15, "HSE06": 535.18, "PBEsol": 535.34}}, "standard_deviation_of_those_atoms'_levels_in_r²SCAN_eV": {"Zr": 0.09, "O": 0.29}, "electronic_permittivity_in_the_slab's_middle_in_r²SCAN": 4.9, "change_of_the_vacuum_level_from_the_clean_face's_in_r²SCAN_eV": -0.33}, "lines": [{"line": "O 1s", "atom": "O1", "which_is": "O in MeOH, bonded to H and C, and to Zr of the surface", "atoms_like_it_with_itself": 1, "bond_lengths_ang": {"H": [1.04], "C": [1.43], "surface Zr": [2.26]}, "hydrogen_bonds": ["donated to O, 1.50 Å from the H"], "height_over_the_clean_face's_outermost_heavy_atom_ang": 0.7, "binding_energy_eV": {"r²SCAN": 537.79, "HSE06": 537.79, "PBEsol": 537.84}, "shifts": [{"from": "the substrate's own line", "eV": {"r²SCAN": 2.64, "HSE06": 2.61, "PBEsol": 2.5}, "initial-state_part_in_r²SCAN_eV": 1.19, "final-state_part_in_r²SCAN_eV": 1.45}, {"from": "free MeOH's O bonded to H and C", "eV": {"r²SCAN": -1.31, "HSE06": -1.31, "PBEsol": -1.34}, "initial-state_part_in_r²SCAN_eV": 1.09, "final-state_part_in_r²SCAN_eV": -2.4}], "in_r²SCAN": {"bader_charge_without_and_with_the_hole_e": [-1.28, -0.77], "species'_gain_of_bader_electrons_with_the_hole": 0.22, "correction_for_the_hole's_images_already_included_eV": 2.42}}, {"line": "C 1s", "atom": "C2", "which_is": "C in MeOH, bonded to 3 H and O", "atoms_like_it_with_itself": 1, "bond_lengths_ang": {"H": [1.09, 1.09, 1.1], "O": [1.43]}, "height_over_the_clean_face's_outermost_heavy_atom_ang": 1.8, "binding_energy_eV": {"r²SCAN": 291.71, "HSE06": 291.76, "PBEsol": 291.62}, "shifts": [{"from": "free MeOH's C bonded to 3 H and O", "eV": {"r²SCAN": -0.8, "HSE06": -0.76, "PBEsol": -0.86}, "initial-state_part_in_r²SCAN_eV": 0.77, "final-state_part_in_r²SCAN_eV": -1.57}], "in_r²SCAN": {"bader_charge_without_and_with_the_hole_e": [0.46, -0.6], "species'_gain_of_bader_electrons_with_the_hole": 0.15, "correction_for_the_hole's_images_already_included_eV": 2.61}}, {"line": "Zr 3d5/2", "atom": "Zr3", "which_is": "surface Zr bonded to 6 O, and to O of the species", "atoms_like_it_with_itself": 1, "bond_lengths_ang": {"O": [2.1, 2.13, 2.13, 2.15, 2.16, 2.22], "species O": [2.26]}, "height_over_the_clean_face's_outermost_heavy_atom_ang": -1.3, "binding_energy_eV": {"r²SCAN": 186.79, "HSE06": 186.84, "PBEsol": 186.47}, "shifts": [{"from": "the substrate's own line", "eV": {"r²SCAN": 0.06, "HSE06": 0.08, "PBEsol": 0.04}, "initial-state_part_in_r²SCAN_eV": -0.03, "final-state_part_in_r²SCAN_eV": 0.09}], "in_r²SCAN": {"bader_charge_without_and_with_the_hole_e": [2.66, 2.7], "correction_for_the_hole's_images_already_included_eV": 2.14}}], "agreement_of_the_functionals": {"shifts_whose_sign_they_agree_on": 3, "shifts_whose_sign_they_disagree_on": 0, "other_shifts_within_0.1_eV_of_zero_in_one_or_more": 1, "their_mean_span": "0.07 eV, or 6% of the shifts' mean size"}, "clean_face's_top_atoms'_binding_energies_in_r²SCAN_eV": ["O bonded to 2 Zr, 0.0 Å deep: 534.21", "Zr bonded to 6 O, 1.4 Å deep: 186.75", "O bonded to 3 Zr, 0.4 Å deep: 534.88", "Zr bonded to 7 O, 1.4 Å deep: 186.50", "O bonded to 4 Zr, 2.1 Å deep: 535.05", "O bonded to 3 Zr, 0.9 Å deep: 534.73", "O bonded to 3 Zr, 2.5 Å deep: 534.99"], "structure": {"about": "In Å, with z along the outward normal. The atoms with lines are numbered, and the rest of the species and the slab's nearest atoms follow.", "cell_ang": [[11.97, 0.0, 0.0], [-4.981, 11.115, 0.0], [0.0, 0.0, 22.0]], "atoms": ["O1 0.00 0.00 0.00", "C2 0.88 -0.30 1.09", "Zr3 0.38 0.87 -2.06", "H 1.36 -1.27 0.93", "H 1.64 0.47 1.15", "H 0.30 -0.33 2.02", "H -0.56 -0.85 -0.20", "O -1.27 -2.07 -0.71", "O -1.65 0.31 -2.00", "O 1.56 2.46 -2.84", "O 0.80 -1.12 -2.67", "O -0.77 2.66 -1.75", "O 2.38 0.47 -1.35", "O 0.00 0.82 -4.25", "Zr -2.89 -1.32 -1.68", "O 1.65 -3.12 -1.16", "Zr -0.21 -3.06 -2.18", "Zr 2.87 -1.57 -1.90", "Zr 1.14 -1.02 -4.77", "Zr -2.80 2.10 -1.92", "Zr 1.30 2.43 -5.01", "Zr 0.44 4.35 -2.14", "Zr 3.48 2.38 -1.65", "O 2.45 0.56 -4.94", "O -1.96 -2.25 -3.20"]}, "run_times": ["the ground state of a slab in VASP, in PBEsol and then r²SCAN and then HSE06, with its answer to a field (114 atoms): 2,609 s on 16 vCPUs (Intel Xeon).", "a core hole of a slab in VASP, in PBEsol and then r²SCAN and then HSE06, 3 runs (114 atoms): 1,557 to 2,419 s each on 16 vCPUs (AMD EPYC, Intel Xeon)."]}